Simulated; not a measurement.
{"formula": "Ba2CdPoO6", "space_group": "Fm-3m", "property": "spin–orbit splittings at the band edges", "method": {"name": "r²SCAN with spin–orbit coupling", "program": "dft", "known_error": "In our tests on 11 semiconductors with no atom heavier than tellurium, r²SCAN's split-off energies were typically 5% under the measured ones (in Carrier and Wei, arXiv:cond-mat/0403409), while its gaps are usually too narrow, and its spin splittings have had only one test against measurement (Sakano et al., arXiv:1205.3005)."}, "notes": ["The bands, and so the gap, were made self-consistent with spin–orbit coupling, with no atom moved.", "The crystal has an inversion, which with time reversal keeps every level twofold, so no band's spins are split.", "The remaining notes are on the crystal's structure and ground state.", "Nearly all the compounds of Po from which the hull is built are copies of like elements' compounds, so a missing competing phase is likelier than usual.", "Without spin–orbit coupling, the gap in r²SCAN of a compound of Pb, Bi or Po can be far wider than the real one, as it is in PbTe and Bi₂Te₃."], "values": {"r²SCAN_gap_without_the_coupling_eV": 0.22, "r²SCAN_gap_with_the_coupling_eV": 0.24, "valence_top_at": "Γ", "conduction_bottom_at": "Γ", "valence_spin_splitting_meV": 0, "valence_spin_splitting_coefficient_α_eV_Å": 0, "conduction_spin_splitting_meV": 0, "conduction_spin_splitting_coefficient_α_eV_Å": 0}, "structure": {"cell": {"a": 8.54}, "sites": [["Ba", "8c", 0.25, 0.25, 0.25], ["Cd", "4a", 0, 0, 0], ["Po", "4b", 0.5, 0.5, 0.5], ["O", "24e", 0.2614, 0, 0]], "relaxed_in": "r²SCAN", "starting_structure": "a guess, made by putting other elements into another crystal's structure, with its cell estimated from like compounds, by learned potentials and a fit to DFT's volumes"}, "ground_state": {"method": "r²SCAN", "program": "dft", "energy_above_hull_meV_per_atom": 0, "magnetic_order": "none"}, "notes_on_the_results": {"notes": ["Without the coupling, neither edge is a threefold level that lies clear of the other bands, so no split-off energy is given."]}, "run_times": {"this_property": ["r²SCAN+SOC single point with band energies (10 atoms, 5×5×5 k-mesh, with a search for the band edges over many further k-points): 17 s on 16 vCPUs (AMD EPYC)."]}}